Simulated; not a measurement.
{"formula": "Ag2HgSnSe3S", "space_group": "Cm", "property": "Pockels effect", "method": {"name": "r²SCAN perturbation theory for χ⁽²⁾, the Raman tensors and the Born charges, and r²SCAN+rVV10 finite displacements for the vibrations at Γ, in a clamped cell at 0 K and at low optical frequency", "program": "The DFT code, with our own scripts for combining those by Veithen, Gonze and Ghosez's formula", "known_error": "The error of these figures isn't known, since our tests against measurement counted no such run."}, "notes": ["Where a cation has a lone pair, as Pb, Bi and Sn can, r²SCAN can greatly overstate the polar distortion, as it did in PbTiO₃ and Sn₂P₂S₆.", "The values leave out spin–orbit coupling.", "The remaining notes are on the crystal's structure and ground state.", "The ground state's two gaps alone don't show whether spin–orbit coupling has inverted the bands.", "r²SCAN+rVV10 puts Cu's and Ag's filled d levels too high, so such a compound's gap is typically 0.6 to 1.1 eV too narrow, and can close."], "structure": {"cell": {"a": 8.322, "b": 8.426, "c": 7.347, "beta": 124.2}, "sites": [["Ag", "4b", 0, 0.2289, 0], ["Hg", "2a", 0.5324, 0, 0.4838], ["Sn", "2a", 1.0208, 0, 0.4839], ["Se", "2a", 0.6487, 0, 0.2159], ["Se", "4b", 0.1242, 0.2418, 0.7356], ["S", "2a", 0.146, 0, 0.2554]], "relaxed_in": "r²SCAN+rVV10", "starting_structure": "a calculated one from the Open Quantum Materials Database"}, "values": {"largest_r_pm_per_V": null, "largest_n3r_pm_per_V": null, "largest_n3r_over_the_permittivity_along_the_field_pm_per_V": null}, "ground_state": {"method": "r²SCAN+rVV10", "program": "dft", "energy_above_hull_meV_per_atom": 24, "magnetic_order": "none"}, "notes_on_the_results": {"notes": ["This run failed a check, so its figures are only in these notes, as calculated, and aren't given as values. In r²SCAN+rVV10 the gap is only 0.12 eV, which is too small for us to rely on a response of third order. In r²SCAN+rVV10 the least direct gap is only 0.12 eV, which is too small for us to rely on a response of third order. In r²SCAN+rVV10 the least direct gap is only 0.12 eV, which is too small for us to rely on the response to a field.", "The electrons' response keeps r²SCAN's own gap, which is about 0.1 eV on its k-mesh, though a mesh can miss the band edges. The cell is clamped, as above its acoustic resonances, so the part that a piezoelectric strain adds is left out.", "r in pm/V, with its electrons' and its ions' parts in brackets, and x along a, y along b and z normal to both: r₆₂ = −87.1 (−90.7, +3.65), r₂₁ = −79.7 (−77.1, −2.60), r₃₃ = +31.1 (+26.9, +4.17), r₃₁ = +22.7 (+17.1, +5.57), r₅₃ = +15.8 (+15.5, +0.29), r₁₃ = +11.1 (−8.85, +20.0), and the other independent entries are smaller.", "The largest coefficient for any polarisation of the light and direction of the field is 99.9 pm/V, for light polarised at θ = 87° from z and φ = 128° from x, and a field at θ = 89° from z and φ = 122° from x. The clamped permittivity along that field is 21.0.", "Of that coefficient, taken as positive, the electrons give +105 pm/V and the ions −4.62. The ions' largest parts come from the vibrations at 20 cm⁻¹ (−8.02 pm/V, with its kinetic energy 44% on Hg, 36% on Ag and 16% on Se) and 12 cm⁻¹ (−7.19 pm/V, with 48% on Ag, 33% on Hg and 17% on Se).", "The electrons' refractive index n at low frequency is 3.238 for light polarised at θ = 44° from z and φ = 180° from x; 3.395 at θ = 46° from z and φ = 0° from x; 3.594 along b (x lies along a, and z is normal to a and b). A field E changes the refractive index n by −n³rE/2.", "The product n³r reaches 4258 pm/V, for about the same light and field as r.", "The ratio of n³r to the clamped permittivity along the field reaches 220 pm/V, for light polarised at θ = 90° from z and φ = 65° from x, and a field at θ = 76° from z and φ = −149° from x. There n is 3.542, the clamped permittivity is 18.0, and r is 89.0 pm/V, of which the electrons give +91.0 pm/V and the ions −2.03. The ions' largest parts come from the vibrations at 20 cm⁻¹ (−8.40 pm/V, with its kinetic energy 44% on Hg, 36% on Ag and 16% on Se) and 12 cm⁻¹ (−3.63 pm/V, with 48% on Ag, 33% on Hg and 17% on Se)."]}, "run_times": {"this_property": ["r²SCAN DFPT Raman tensors and χ⁽²⁾ with their ground state (8 atoms, 48 k-points, 448-point k-mesh for the density and further k-points of its own for the field's response): 33 min on 16 vCPUs (AMD EPYC).", "r²SCAN+rVV10 finite-difference Γ-point phonons with their ground state, 2 runs (8 atoms): 2.7 min (180 k-points) and 12 min (800 k-points) on 16 vCPUs (AMD EPYC).", "r²SCAN DFPT permittivity and Born charges with their ground state (8 atoms, 180 k-points, 858-point k-mesh for the density and further k-points of its own for the field's response): 99 s on 16 vCPUs (AMD EPYC).", "Together these used 13 vCPU-hours."]}}